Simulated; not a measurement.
{"formula": "Ni2Pt5Si", "space_group": "Pbam", "property": "orbital make-up of the electronic states", "method": {"name": "r²SCAN, with Löwdin's projections of the states", "program": "our DFT code", "known_error": "In our tests on 61 crystals, our DFT code and VASP agreed within 0.05 eV on a centre and 1 point on a share nine times in ten, but another choice of orbitals often changes a share by 10 to 60% of itself, and typically moves a centre by 0.1 eV, or by 0.3 for an early metal's d and 0.7 for a metal's p."}, "notes": ["Our DFT code projects the states on free atoms' orbitals, made orthogonal by Löwdin's method, and our own script averages over energy, so counts and shares are approximate.", "A shell's centre is the mean energy of the middle 80% of its filled states, over all its element's atoms, and its marks are the means around their 10% and 90% points. Its count includes its share of the bonds, so a formally empty shell has one too.", "Energies are from the Fermi level, and states are counted down to −12 eV, or −17 for Si 3p. A shell may have gaps between its marks, so its centre is a mean and needn't be a level. Weight in a distant band can pull a mark far out, and the centre too.", "Densities of states are of both spins, and are converged to about 5%, except beside narrow peaks and in dips. Those at the Fermi level are averaged over about 0.1 eV, so beside a steep edge they take in its tail.", "The rest of the states lies in shells that aren't named, such as most elements' outer s, or in no orbital, as between the atoms. Most metals' empty p shells aren't projected on, so their neighbours' counts and shares take in part of that weight.", "These states are calculated without spin–orbit coupling, which would split Pt 5d.", "The remaining notes are on the crystal's structure and ground state.", "r²SCAN can give a metal moments that are too large, or that the real one lacks, and can choose the wrong order."], "structure": {"cell": {"a": 5.385, "b": 10.409, "c": 3.961}, "sites": [["Ni", "4g", 0.1821, 0.1397, 0], ["Pt", "2b", 0, 0, 0.5], ["Pt", "4g", 0.1921, 0.3974, 0], ["Pt", "4h", 0.0698, 0.7333, 0.5], ["Si", "2d", 0, 0.5, 0.5]], "relaxed_in": "r²SCAN", "starting_structure": "a calculated one from the Alexandria database"}, "values": {"filled_shells": {"Ni 3d": {"electrons_per_atom": 8.7, "centre_eV": -2.17, "lower_mark_eV": -4.6, "upper_mark_eV": -0.7}, "Pt 5d": {"electrons_per_atom": 9.0, "centre_eV": -3.8, "lower_mark_eV": -6.3, "upper_mark_eV": -1.1}, "Si 3p": {"electrons_per_atom": 2.8, "centre_eV": -5.69, "lower_mark_eV": -8.1, "upper_mark_eV": -1.8}}, "states_at_the_fermi_level_per_eV_per_atom": 0.45, "mean_states_per_eV_per_atom_in_ranges_from_the_fermi_level": {"−1.5 to 0 eV": 1.14, "−0.3 to 0 eV": 0.51, "0 to 0.3 eV": 0.7, "0 to 1.5 eV": 0.5}, "shares_at_the_fermi_level_percent": {"Ni 3d": 44, "Pt 5d": 40, "Si 3p": 4, "the rest": 12}, "states_at_the_fermi_level_per_eV_per_atom_of_its_element": {"Ni 3d": 0.79, "Pt 5d": 0.29, "Si 3p": 0.13}}, "ground_state": {"method": "r²SCAN", "program": "our DFT code", "energy_above_hull_meV_per_atom": 59, "magnetic_order": "antiferromagnetic"}, "notes_on_the_results": {"notes": ["Within 1.5 eV of the Fermi level the density of states, per eV and atom and averaged over about 0.1 eV, is highest (1.63) at −1.05 eV. Within 1.5 eV of the Fermi level it is lowest (0.30) at the upper end of that range."]}, "run_times": {"this_property": ["Our DFT code, r²SCAN single point with density of states (32 atoms, 144 k-points, 833-point k-mesh for the density of states, spin-polarised): 5.2 min on 16 vCPUs (AMD EPYC)."]}}